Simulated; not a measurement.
{"material": "amorphous SiO₂/largely crystalline HfO₂ with an oxide layer of Ti, at 3.6×10¹⁴ cations/cm²", "family": "thinner and thicker dipole layers between amorphous silica and largely crystalline hafnia", "design": {"dopant": "Ti", "codopant": null, "share": 50, "cations": 4}, "added_cations_1e14_per_cm2": {"Ti": 3.63}, "method": "Learned potentials made this structure. NEP89 quenched the two films, and PET-MAD relaxed them, and then, with every mass set to 25 u, melted the middle of the stack at 5000 K, held it at 3200 K for 4.5 ps, cooled it to 1400 K in 9 ps and then to 100 K, and relaxed it. r²SCAN at 500 eV (PAW, Γ point, dipole correction) then relaxed it for up to 12 steps, towards 0.12 eV/Å. Atoms tagged 0 stayed where the potentials put them, and those tagged 2 moved as one body. The undoped stacks' and crystalline oxides' values were calculated beforehand in the DFT code, with the same PAW files. A threshold shift is the vacuum step of a blank, which is the same stack with a layer of HfO₂, less this stack's. The blank's layer has as many cations as this one. What HSE06 adds to the blank is taken from a blank with eight. No cell was tested for whether bonds still join the silica to the hafnia.", "check_against_measurements": "At this dose the method failed its check. With La, Al and Y, mean shifts from the blank were 0.165 V off, where predicting no shift gives 0.166, though the three came out in the measured order. From the stack with no layer, which wasn't the check's zero, they were 0.05 V off. The measured values were interpolated or scaled from other doses, and the other elements and quantities are unchecked at this one. Measured with Ti alone, in other stacks: about +0.25 V for 1 nm of its oxide (Maeng et al., Applied Physics Letters 96, 082905, 2010).", "limits": "There is no silicon channel, gate metal or fixed charge, and the layer was put at the interface by hand. The potentials have no explicit long-range electrostatics. PET-MAD's energies favour large dipoles more than r²SCAN's do, so it probably exaggerates differences between layers. The slab's free faces can set its gap. The melt's height is fixed by an assumed volume for each oxide, which the added thickness mostly repeats.", "note": "This is one small glass. Its step scatters from glass to glass by 0.6 to 1.2 V, depending on the layer, so only the mean of many is a prediction. A state's shares are as the DFT code divides it among the atoms, and another division would give other shares.", "zero_of_the_shifts": "The blank only adds HfO₂ to HfO₂, which should shift nothing, yet its vacuum step lies 0.21 ± 0.05 V from that of the stack with no layer, for an unknown cause. So the zero of these shifts is unsure by about that much, and those from the blank were mostly more negative than the measured ones. This layer's mean shift is negative from the blank and positive from the stack with no layer, so the calculation doesn't show which way it moves a threshold.", "threshold_shift_of_all_cells_V": {"mean": -0.083, "standard_error": 0.065, "cells": 126, "mean_from_the_stack_with_no_layer": 0.122}, "r2SCAN": {"vacuum_step_hafnia_less_silica_eV": -1.079, "slab_gap_eV": 3.6, "highest_filled_state_shares": {"O": 0.95, "Si": 0.0, "Hf": 0.05, "Ti": 0.0}, "lowest_empty_state_shares": {"O": 0.2, "Si": 0.01, "Hf": 0.02, "Ti": 0.77}, "threshold_shift_V": 0.156, "largest_force_left_eV_per_angstrom": 0.104, "dopants": {"Ti": {"effective_coordination_number": 3.97, "oxygen_bond_angstrom": 1.825, "share_of_its_oxygens_on_Si": 0.6, "share_of_its_oxygens_on_Hf": 0.4}}, "Si_O_Si_bridges": 40, "oxygens_on_one_Si": 16, "O_O_bonds": 0}, "structure_from_the_learned_potentials": {"cell_angstrom": [10.5, 10.5, 28.0], "elements": "O O Si Si Si O O O Si O O Si O O Si O Si O Si Si O O O O O Si O Si O O O O Si O Si Si O O Si O O O O Si O O O O O O Si O O Si O O O O O O Si O Si O Si Si O O O Si Si O O O O O O O Hf O O Hf O Hf O Hf Hf O Hf O Hf Hf O O Hf O O O Hf O O O O O O Hf O O Hf O O Hf O O Hf O Hf O Hf O Hf Hf Hf O Hf O Hf O O O Hf O O O O O O O O O Hf O O Hf Ti O Ti O O Ti O O O O O Ti", "tags": "111000111001100110111010000111100000001000100111101011110011111010111000221111211121221112211211222122211221112111112111122122111212121122111112111111111111", "positions_angstrom": [[4.049, 8.304, 10.988], [9.832, 0.507, 10.825], [0.747, 6.691, 11.07], [5.177, 0.056, 6.89], [10.236, 8.836, 7.276], [8.065, 0.122, 8.589], [5.709, 10.376, 10.942], [3.431, 9.17, 15.387], [6.388, 3.064, 11.236], [1.141, 4.42, 7.669], [4.697, 5.555, 5.709], [1.307, 2.894, 11.56], [7.611, 4.028, 11.677], [2.021, 5.082, 5.304], [1.091, 3.98, 6.103], [2.43, 3.505, 12.53], [2.613, 8.965, 11.291], [6.965, 6.523, 6.852], [9.106, 10.015, 9.728], [4.78, 4.921, 9.468], [1.054, 6.128, 9.555], [5.476, 10.496, 8.453], [8.054, 6.779, 9.248], [4.266, 1.364, 6.49], [8.49, 2.088, 6.86], [3.159, 6.142, 5.835], [2.283, 10.496, 5.519], [5.565, 0.929, 9.732], [1.653, 6.009, 12.215], [1.694, 2.392, 10.111], [3.198, 4.653, 9.308], [9.384, 10.019, 6.48], [2.674, 8.983, 6.033], [4.204, 9.258, 6.61], [2.622, 1.268, 6.503], [8.585, 3.684, 6.516], [8.774, 4.814, 7.697], [2.877, 6.382, 7.422], [2.639, 1.195, 9.587], [6.706, 0.15, 6.283], [2.934, 7.616, 5.151], [1.292, 8.655, 6.864], [10.114, 10.158, 13.573], [8.154, 0.487, 7.011], [1.854, 2.555, 5.924], [8.349, 8.973, 10.667], [4.149, 1.726, 9.739], [9.261, 10.408, 17.443], [5.21, 4.035, 10.741], [9.471, 7.399, 7.083], [7.819, 4.914, 17.631], [7.084, 4.106, 5.925], [6.789, 7.246, 11.561], [10.154, 0.76, 12.405], [6.692, 2.086, 9.942], [5.094, 6.433, 9.855], [10.009, 3.853, 5.67], [5.543, 4.683, 8.073], [2.526, 9.101, 12.915], [9.595, 6.708, 11.36], [8.198, 7.367, 10.744], [4.552, 6.269, 12.54], [3.759, 9.471, 13.876], [2.164, 1.002, 8.063], [5.157, 7.131, 11.318], [2.068, 5.464, 8.485], [1.14, 1.509, 12.512], [2.514, 10.373, 10.49], [10.48, 3.773, 11.465], [8.352, 6.4, 7.715], [6.032, 5.204, 6.599], [10.206, 9.215, 8.856], [9.217, 3.461, 21.204], [1.711, 10.322, 20.586], [9.98, 1.936, 19.205], [7.521, 6.571, 17.705], [7.508, 10.344, 13.127], [2.323, 5.258, 18.967], [3.154, 8.722, 21.034], [9.694, 7.09, 16.113], [7.46, 4.43, 19.164], [7.194, 0.551, 17.094], [9.796, 8.806, 22.849], [5.785, 3.606, 20.165], [1.742, 1.727, 22.511], [2.923, 1.685, 20.848], [3.133, 8.73, 17.273], [4.967, 5.786, 19.959], [5.227, 3.497, 15.779], [3.971, 3.504, 21.0], [8.528, 1.543, 21.0], [0.29, 0.107, 18.766], [9.284, 4.431, 17.164], [6.652, 4.878, 21.745], [5.756, 0.131, 19.921], [6.788, 4.315, 16.573], [9.608, 7.156, 20.963], [7.054, 7.868, 22.776], [5.779, 6.742, 21.824], [4.491, 10.095, 18.145], [9.722, 10.297, 20.709], [1.346, 3.678, 20.711], [1.823, 8.773, 22.664], [6.666, 2.31, 21.245], [1.239, 8.231, 10.923], [0.468, 7.048, 22.424], [1.565, 6.937, 20.726], [2.094, 2.013, 18.929], [5.857, 7.319, 18.794], [1.773, 7.113, 17.066], [1.734, 5.153, 22.734], [3.516, 1.414, 17.538], [4.42, 7.062, 17.456], [9.142, 1.928, 12.976], [10.442, 5.333, 15.669], [6.956, 9.097, 18.426], [8.561, 5.365, 20.965], [1.847, 5.545, 14.95], [0.56, 3.63, 18.762], [3.977, 0.61, 13.528], [0.9, 6.9, 18.88], [2.865, 5.298, 21.025], [0.354, 3.51, 22.405], [2.646, 1.806, 15.616], [8.224, 8.665, 21.371], [9.738, 1.545, 22.692], [3.157, 5.241, 13.424], [10.116, 5.344, 19.372], [4.219, 3.282, 14.006], [7.221, 10.458, 21.368], [2.978, 5.411, 16.827], [9.758, 5.336, 22.745], [8.037, 1.465, 15.535], [5.238, 8.513, 20.587], [7.298, 7.04, 20.349], [10.212, 8.498, 18.637], [3.784, 6.889, 22.086], [4.149, 0.146, 21.272], [6.002, 2.099, 12.468], [7.268, 1.214, 18.956], [8.694, 8.355, 17.241], [3.95, 3.581, 17.284], [5.436, 1.539, 16.488], [0.53, 10.395, 22.298], [8.534, 0.058, 14.525], [4.318, 5.32, 15.322], [9.097, 3.721, 12.638], [1.221, 4.207, 16.938], [4.702, 1.851, 19.332], [5.837, 0.226, 12.667], [2.639, 8.274, 19.197], [9.467, 4.632, 14.129], [7.706, 9.383, 15.763], [1.902, 10.385, 17.515], [5.22, 9.056, 13.382], [2.906, 2.044, 13.908]]}, "structure_after_r2SCAN": {"cell_angstrom": [10.5, 10.5, 28.0], "elements": "O O Si Si Si O O O Si O O Si O O Si O Si O Si Si O O O O O Si O Si O O O O Si O Si Si O O Si O O O O Si O O O O O O Si O O Si O O O O O O Si O Si O Si Si O O O Si Si O O O O O O O Hf O O Hf O Hf O Hf Hf O Hf O Hf Hf O O Hf O O O Hf O O O O O O Hf O O Hf O O Hf O O Hf O Hf O Hf O Hf Hf Hf O Hf O Hf O O O Hf O O O O O O O O O Hf O O Hf Ti O Ti O O Ti O O O O O Ti", "tags": "111000111001100110111010000111100000001000100111101011110011111010111000221111211121221112211211222122211221112111112111122122111212121122111112111111111111", "positions_angstrom": [[3.978, 8.396, 10.985], [9.772, 0.538, 10.875], [0.672, 6.792, 11.013], [5.177, 0.056, 6.89], [10.236, 8.836, 7.276], [8.065, 0.122, 8.589], [5.671, 10.438, 10.962], [3.201, 9.564, 15.413], [6.362, 3.129, 11.215], [1.141, 4.42, 7.669], [4.697, 5.555, 5.709], [1.251, 3.012, 11.556], [7.576, 4.123, 11.626], [2.021, 5.082, 5.304], [1.091, 3.98, 6.103], [2.323, 3.696, 12.558], [2.544, 9.064, 11.289], [6.965, 6.523, 6.852], [9.106, 10.031, 9.737], [4.756, 4.959, 9.448], [1.06, 6.18, 9.536], [5.476, 10.496, 8.453], [8.002, 6.797, 9.229], [4.266, 1.364, 6.49], [8.49, 2.088, 6.86], [3.159, 6.142, 5.835], [2.283, 10.496, 5.519], [5.548, 0.959, 9.722], [1.531, 6.157, 12.209], [1.691, 2.488, 10.126], [3.182, 4.646, 9.3], [9.384, 10.019, 6.48], [2.674, 8.983, 6.033], [4.204, 9.258, 6.61], [2.622, 1.268, 6.503], [8.585, 3.684, 6.516], [8.774, 4.814, 7.697], [2.877, 6.382, 7.422], [2.613, 1.275, 9.587], [6.706, 0.15, 6.283], [2.934, 7.616, 5.151], [1.292, 8.655, 6.864], [10.002, 10.399, 13.702], [8.154, 0.487, 7.011], [1.854, 2.555, 5.924], [8.301, 9.005, 10.652], [4.138, 1.768, 9.702], [8.975, 10.897, 17.486], [5.189, 4.101, 10.729], [9.471, 7.399, 7.083], [7.522, 5.404, 17.701], [7.084, 4.106, 5.925], [6.696, 7.285, 11.518], [10.075, 0.9, 12.448], [6.672, 2.126, 9.94], [4.981, 6.495, 9.814], [10.009, 3.853, 5.67], [5.543, 4.683, 8.073], [2.438, 9.24, 12.907], [9.53, 6.763, 11.309], [8.117, 7.408, 10.715], [4.425, 6.362, 12.51], [3.609, 9.719, 13.9], [2.164, 1.002, 8.063], [5.06, 7.191, 11.278], [2.068, 5.464, 8.485], [1.062, 1.651, 12.512], [2.456, 10.478, 10.513], [10.431, 3.9, 11.455], [8.352, 6.4, 7.715], [6.032, 5.204, 6.599], [10.206, 9.215, 8.856], [8.856, 3.997, 21.257], [1.351, 10.857, 20.638], [9.635, 2.451, 19.273], [7.213, 7.049, 17.786], [7.428, 10.499, 13.17], [1.991, 5.77, 19.005], [2.793, 9.258, 21.086], [9.428, 7.463, 16.255], [7.122, 4.931, 19.225], [6.922, 0.979, 17.131], [9.435, 9.341, 22.901], [5.421, 4.164, 20.228], [1.381, 2.262, 22.563], [2.562, 2.221, 20.9], [2.812, 9.218, 17.306], [4.617, 6.327, 20.019], [4.972, 3.938, 15.865], [3.61, 4.039, 21.053], [8.168, 2.078, 21.052], [-0.014, 0.64, 18.824], [8.982, 4.868, 17.256], [6.292, 5.414, 21.797], [5.403, 0.676, 19.99], [6.519, 4.805, 16.611], [9.247, 7.691, 21.016], [6.694, 8.404, 22.828], [5.418, 7.278, 21.876], [4.194, 10.576, 18.202], [9.362, 10.832, 20.762], [0.986, 4.213, 20.763], [1.462, 9.309, 22.717], [6.299, 2.836, 21.259], [1.177, 8.329, 10.892], [0.108, 7.584, 22.476], [1.205, 7.473, 20.778], [1.734, 2.505, 18.97], [5.52, 7.86, 18.845], [1.505, 7.602, 17.076], [1.374, 5.688, 22.786], [3.224, 1.903, 17.615], [4.115, 7.542, 17.49], [9.072, 2.109, 12.966], [10.165, 5.707, 15.696], [6.676, 9.576, 18.453], [8.201, 5.901, 21.018], [1.572, 5.905, 14.965], [0.19, 4.151, 18.818], [3.86, 0.836, 13.504], [0.607, 7.402, 18.897], [2.505, 5.834, 21.077], [-0.007, 4.046, 22.457], [2.492, 2.22, 15.621], [7.864, 9.2, 21.423], [9.377, 2.081, 22.745], [2.967, 5.487, 13.465], [9.783, 5.885, 19.428], [4.162, 3.589, 14.024], [6.861, 10.994, 21.421], [2.681, 5.878, 16.849], [9.398, 5.872, 22.798], [7.76, 1.818, 15.496], [4.878, 9.049, 20.639], [6.936, 7.578, 20.408], [9.934, 9.018, 18.708], [3.423, 7.424, 22.138], [3.789, 0.682, 21.324], [5.935, 2.213, 12.468], [6.929, 1.698, 18.981], [8.422, 8.785, 17.324], [3.664, 4.06, 17.356], [5.17, 2.007, 16.583], [0.169, 10.931, 22.351], [8.382, 0.381, 14.596], [4.034, 5.708, 15.345], [9.043, 3.908, 12.632], [0.921, 4.668, 16.998], [4.341, 2.369, 19.396], [5.757, 0.355, 12.683], [2.327, 8.777, 19.239], [9.304, 4.855, 14.142], [7.47, 9.774, 15.827], [1.607, 10.881, 17.554], [5.082, 9.256, 13.487], [2.874, 2.322, 13.923]]}, "run_times": ["melt and quench of 2 cells with the learned potential PET-MAD, 64 runs (156 atoms): 2,020 to 5,730 s each on 4 vCPUs (AMD EPYC, Intel Xeon).", "r²SCAN relaxation, 128 runs (156 atoms): 102 to 724 s each on 16 vCPUs (AMD EPYC, Intel Xeon).", "HSE06 single point, 4 runs (156 atoms): 364 to 575 s each on 16 vCPUs (AMD EPYC)."]}